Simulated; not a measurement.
{"formula": "NiCoCr4S8", "space_group": "F-43m", "property": "refractive index and optical absorption", "method": {"name": "r²SCAN by independent particles, moved to HSE06's gap, without excitons, local fields, phonons or spin–orbit coupling", "program": "dft", "known_error": "We have no test on magnets, and in our tests on 54 other crystals with direct gaps over 1.2 eV, it missed the refractive index measured below the gap by 3% on average."}, "notes": ["HSE06 can open a false gap in a magnetic chalcogenide, pnictide or intermetallic compound of V, Cr, Fe, Co or Ni that is really a metal, or make a real gap far too wide: in one of our tests three times the measured one.", "The onsets share the error of HSE06's gap. In our tests on 44 magnetic insulators of 3d metals, HSE06 missed the measured gap, mostly an edge of absorption, by 0.7 eV on average, and was usually too wide.", "Coordinates of k are in the reciprocal axes of the conventional cell.", "The remaining notes are on the crystal's structure and ground state.", "r²SCAN's large moments can open a gap in a chalcogenide or pnictide of Fe, Co or Ni that is really a metal, as FeSe is, though a real gap may also be over twice as wide.", "r²SCAN can choose the wrong magnetic order, or give one to a crystal that really has none."], "caution": "Some of these results are doubtful; see the notes after them.", "structure": {"cell": {"a": 9.884}, "sites": [["Ni", "4a", 0, 0, 0], ["Co", "4c", 0.25, 0.25, 0.25], ["Cr", "16e", 0.6251, 0.6251, 0.6251], ["S", "16e", 0.3828, 0.3828, 0.3828], ["S", "16e", 0.8676, 0.8676, 0.8676]], "relaxed_in": "r²SCAN", "starting_structure": "a calculated one from the Materials Project"}, "values": {"refractive_index_at_long_wavelengths": 3.14, "electronic_permittivity": 9.88, "refractive_index_at_589_nm": 3.19, "abbe_number": null, "onset_of_direct_absorption_at_1_per_μm_eV": 1.81, "onset_above_band_gap_eV": 0.44, "onset_of_direct_absorption_at_10_per_μm_eV": 1.87, "direct_absorption_at_589_nm_per_μm": 30, "efficiency_of_an_ideal_solar_cell_0.5_μm_thick_by_direct_absorption_percent": 19.0}, "ground_state": {"method": "r²SCAN", "program": "dft", "energy_above_hull_meV_per_atom": 2, "magnetic_order": "ferrimagnetic"}, "notes_on_the_results": {"notes": ["Every transition is moved up by 1.34 eV, which makes the least direct gap 1.77 eV, as in HSE06. The band gap in HSE06 is 1.37 eV, and without a phonon or the flip of a spin nothing is absorbed between the two.", "The transition across r²SCAN's least direct gap, at a point near k = (0.44, 0.44, 0), is forbidden or nearly so: its Kane energy 2|p|²/m is under 0.01 eV. The first transition at that point whose mean Kane energy is 1 eV or more lies 2.61 eV higher. But absorption is strong just above that gap, so the transition across the least direct gap doesn't describe the edge.", "The polarisations' onsets lie close together: their spread, from where one reaches 1 per μm to where all do, is 0.04 eV.", "Up to 9 eV, the mean ε₂, smoothed, has 5 peaks, of which the lowest in energy and the most prominent are 9.7 at 2.0 eV, 9.4 at 2.6 eV, 11 at 4.8 eV and 7.8 at 6.7 eV.", "Light of 589 nm lies above the direct gap, so the index there is the real part of a complex one, which we haven't tested and which can change fast with the wavelength. The mean index doesn't rise from 656 nm to 486, where it is 4.66 and 3.58, so it has no Abbe number.", "Sunlight (AM1.5G) offers 33.8 mA/cm² above the band gap of 1.37 eV, of which a film 500 nm thick on a mirror, with no reflection at its front, absorbs 19.4 by direct transitions. With only the radiative loss of a perfect absorber with that gap, a film's efficiency would be 19.0%. That is as uncertain as the absorption near the edge.", "The shift exceeds the gap that it corrects, so the strength of the absorption near the edge is uncertain. Where that absorption is strong, the index is uncertain too, even at long wavelengths. In a magnet one shift for all transitions is crude, and those within an ion's own shell, which colour many such crystals, are missing. Its magnetic order, with its orbitals, has less symmetry than the given structure, and so adds to any difference between polarisations. Domains, or warmth, would average that part out.", "The order of its spins splits polarisations that the given structure makes alike, so the spread of the onsets is unsure, and the birefringence may owe something to that order.", "The remaining notes are on the crystal's structure and ground state.", "A distortion to a lower symmetry strains the crystal by up to 1.6% and shifts atoms by up to 0.08 Å, which is averaged out in the structure that is given."]}, "run_times": {"this_property": ["HSE06 single point with band energies (14 atoms, 3×3×3 k-mesh, bands at 8 k-points, spin-polarised): 73 s on 16 vCPUs (AMD EPYC).", "r²SCAN single point with independent-particle optics, 2 runs (14 atoms, 192 k-points, spin-polarised): 60 s (1 k-point for the optics, 47 empty bands) and 6.9 min (79 empty bands) on 16 vCPUs (AMD EPYC).", "Together these used 2.4 vCPU-hours."]}}